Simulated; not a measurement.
{"formula": "Ni2SbTe", "space_group": "P-6m2", "property": "orbital make-up of the electronic states", "method": {"name": "r²SCAN, with Löwdin's projections of the states", "program": "our DFT code", "known_error": "In our tests on 61 crystals, our DFT code and VASP agreed within 0.05 eV on a centre and 1 point on a share nine times in ten, but another choice of orbitals often changes a share by 10 to 60% of itself, and typically moves a centre by 0.1 eV, or by 0.3 for an early metal's d and 0.7 for a metal's p."}, "notes": ["Our DFT code projects the states on free atoms' orbitals, made orthogonal by Löwdin's method, and our own script averages over energy, so counts and shares are approximate.", "A shell's centre is the mean energy of the middle 80% of its filled states, over all its element's atoms, and its marks are the means around their 10% and 90% points. Its count includes its share of the bonds, so a formally empty shell has one too.", "Energies are from the Fermi level, and states are counted down to −12 eV, or −17 for Sb 5s, Sb 5p, Te 5s and Te 5p. A shell may have gaps between its marks, so its centre is a mean and needn't be a level. Weight in a distant band can pull a mark far out, and the centre too.", "Densities of states are of both spins, and are converged to about 5%, except beside narrow peaks and in dips. Those at the Fermi level are averaged over about 0.1 eV, so beside a steep edge they take in its tail.", "The rest of the states lies in shells that aren't named, such as most elements' outer s, or in no orbital, as between the atoms. Most metals' empty p shells aren't projected on, so their neighbours' counts and shares take in part of that weight.", "These states are calculated without spin–orbit coupling, which would split Sb 5p and Te 5p."], "structure": {"cell": {"a": 3.966, "c": 5.201}, "sites": [["Ni", "2g", 0, 0, 0.2464], ["Sb", "1c", "1/3", "2/3", 0], ["Te", "1f", "2/3", "1/3", 0.5]], "relaxed_in": "r²SCAN", "starting_structure": "a calculated one from the Materials Project"}, "values": {"filled_shells": {"Ni 3d": {"electrons_per_atom": 8.9, "centre_eV": -2.11, "lower_mark_eV": -3.8, "upper_mark_eV": -0.9}, "Sb 5s": {"electrons_per_atom": 1.8, "centre_eV": -9.88, "lower_mark_eV": -11.5, "upper_mark_eV": -4.2}, "Sb 5p": {"electrons_per_atom": 3.4, "centre_eV": -4.07, "lower_mark_eV": -7.1, "upper_mark_eV": -1.4}, "Te 5s": {"electrons_per_atom": 1.8, "centre_eV": -12.47, "lower_mark_eV": -13.7, "upper_mark_eV": -6.9}, "Te 5p": {"electrons_per_atom": 4.3, "centre_eV": -4.57, "lower_mark_eV": -7.1, "upper_mark_eV": -1.3}}, "states_at_the_fermi_level_per_eV_per_atom": 0.59, "mean_states_per_eV_per_atom_in_ranges_from_the_fermi_level": {"−1.5 to 0 eV": 0.99, "−0.3 to 0 eV": 0.64, "0 to 0.3 eV": 0.47, "0 to 1.5 eV": 0.45}, "shares_at_the_fermi_level_percent": {"Ni 3d": 55, "Te 5p": 17, "Sb 5p": 16, "Sb 5s": 5, "Te 5s": 3, "the rest": 5}, "states_at_the_fermi_level_per_eV_per_atom_of_its_element": {"Ni 3d": 0.65, "Sb 5s": 0.12, "Sb 5p": 0.37, "Te 5s": 0.062, "Te 5p": 0.39}}, "ground_state": {"method": "r²SCAN", "program": "our DFT code", "energy_above_hull_meV_per_atom": 42, "magnetic_order": "none"}, "notes_on_the_results": {"notes": ["Within 1.5 eV of the Fermi level the density of states, per eV and atom and averaged over about 0.1 eV, is highest (2.19) at −1.40 eV. It stays above half of that from −2.33 to −1.18 eV, which reaches beyond those 1.5 eV. Within 1.5 eV of the Fermi level it is lowest (0.32) at +0.40 eV."]}, "run_times": {"this_property": ["Our DFT code, r²SCAN single point with density of states (4 atoms, 700 k-points, 4,693-point k-mesh for the density of states): 50 s on 4 vCPUs (Intel Xeon)."]}}